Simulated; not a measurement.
{"formula": "K2BaHgBi2", "space_group": "Pmc2_1", "property": "relaxed structure and formation energy", "method": {"name": "r²SCAN+rVV10", "program": "our DFT code"}, "notes": ["The hull is built from a list of measured and predicted phases of these elements, in the same method. Most of those were relaxed by a learned potential and then loosely by DFT, which in a few left the potential's cell as it was.", "Without spin–orbit coupling, which lowers free atoms of Tl, Pb, Bi and Po, the cohesive energy is too high.", "A label such as K1 counts that element's sites, in the structure's order.", "Our list of phases has no other structure of this formula, so none was compared."], "caution": "Some of these results are doubtful; see the notes after them.", "values": {"formation_energy_eV_per_atom": -0.676, "energy_above_hull_meV_per_atom": 0, "cohesive_energy_eV_per_atom": 2.33, "band_gap_eV": 0.0, "states_at_fermi_level_per_eV_per_atom": 0.014, "unenhanced_sommerfeld_coefficient_mJ_per_K2_per_mol_of_atoms": 0.03, "density_g_per_cm3": 6.26, "volume_Å3_per_atom": 36.86, "magnetic_order": "none", "formation_energy_with_spin_orbit_eV_per_atom": -0.688, "band_gap_with_spin_orbit_eV": 0.0, "states_at_fermi_level_with_spin_orbit_per_eV_per_atom": null, "dimensions_of_bonding": 3, "is_polar": true, "nearest_neighbours_Å": {"Hg–Bi": 3.05, "K–Bi": 3.41, "Ba–Bi": 3.55}, "neighbours": {"K1": "4 Bi (1 at 3.41, 2 at 3.43 and 1 at 3.51 Å), 4 K (2 at 3.80 and 2 at 3.92 Å), 2 Hg at 3.98 Å and 2 Ba at 4.02 and 4.24 Å", "K2": "5 Bi (2 at 3.66, 1 at 3.79 and 2 at 4.07 Å), 4 K (2 at 3.80 and 2 at 3.92 Å) and 2 Hg at 4.05 and 4.12 Å", "Ba": "5 Bi (1 at 3.55, 2 at 3.56 and 2 at 3.62 Å), 4 Hg (2 at 3.64 and 2 at 4.16 Å) and 2 K at 4.02 and 4.24 Å [1 more Bi at 4.24 Å]", "Hg": "4 Bi (2 at 3.05, 1 at 3.16 and 1 at 3.26 Å), 4 Ba (2 at 3.64 and 2 at 4.16 Å) and 4 K (2 at 3.98, 1 at 4.05 and 1 at 4.12 Å)", "Bi1": "2 Hg at 3.05 Å (114° apart), 6 K at 3.41 to 4.07 Å and 1 Ba at 3.55 Å [1 more Ba at 4.24 Å]", "Bi2": "2 Hg at 3.16 and 3.26 Å, 3 K (2 at 3.43 and 1 at 3.79 Å) and 4 Ba (2 at 3.56 and 2 at 3.62 Å)"}, "lowest_mixture_of_other_formulas": [{"formula": "K4HgBi2", "space_group": "C222_1", "share_of_atoms": 0.583, "formation_energy_eV_per_atom": -0.484, "structure_is_by_analogy": true}, {"formula": "Ba2HgBi2", "space_group": "Pbcm", "share_of_atoms": 0.417, "formation_energy_eV_per_atom": -0.933, "structure_is_from": "Alexandria"}], "energy_above_that_mixture_meV_per_atom": -4}, "structure": {"cell": {"a": 5.117, "b": 9.992, "c": 8.652}, "sites": [["K", "2a", 0, 0.1622, 0], ["K", "2b", 0.5, 0.0756, 0.328], ["Ba", "2a", 0, 0.4561, 0.3534], ["Hg", "2b", 0.5, 0.3218, 0.6995], ["Bi", "2a", 0, 0.177, 0.6066], ["Bi", "2b", 0.5, 0.3824, 0.0699]], "relaxed_in": "r²SCAN+rVV10", "before_relaxation": {"source": "a calculated one, made by putting other elements into a structure from the Materials Project or the Crystallography Open Database and relaxing it with the learned potential PET-OMat", "space_group": "Pmc2_1", "cell": {"a": 5.219, "b": 10.21, "c": 8.853}, "sites": [["K", "2a", 0, 0.1621, 0], ["K", "2b", 0.5, 0.0821, 0.3312], ["Ba", "2a", 0, 0.4578, 0.3533], ["Hg", "2b", 0.5, 0.3259, 0.6904], ["Bi", "2a", 0, 0.1795, 0.609], ["Bi", "2b", 0.5, 0.3824, 0.0707]]}}, "notes_on_the_results": {"notes": ["DFT reaches this structure both by itself and after a learned potential has taken the relaxation's first steps. No distortion of lower symmetry was looked for, except any that an order of spins or orbitals brings, so the crystal may be unstable against one.", "The values with spin–orbit coupling rest on a further run, with no atom moved. All the others leave it out. In our tests on six compounds, our DFT code and VASP differed by 0.01 eV per atom on average in the coupling's effect on the formation energy. The states vary steeply with energy near the Fermi level, so their average can be far from the density at that level itself.", "The states at the Fermi level are averaged over about 0.1 eV. The mesh of k-points doesn't resolve so few, so they and the Sommerfeld coefficient are only rough.", "The formation energy is relative to bcc K, bcc Ba, solid Hg and rhombohedral Bi.", "No moments survive from a start with parallel spins.", "Any gap is under 0.05 eV, as the valence and conduction bands touch or nearly do.", "With spin–orbit coupling it has no gap, as the valence and conduction bands touch. Without it there is none, as they touch.", "Its bands, in r²SCAN+rVV10, touch or overlap only slightly, and that functional can close a real gap."], "on_the_method": {"known_error": "On compounds with a large volume per atom in our tests, it missed measured formation enthalpies by 0.06 eV per atom and volumes by 1.7% on average. Its competing phases and elements may have used any of our builds. Put on one zero, their energies agreed within 0.13 meV per atom in nine of ten, but about one magnetic run in fifty ended in another state."}}, "run_times": {"relaxation_and_ground_state": ["The learned potential PET-MAD, first guess at the structure, which DFT may not use (12 atoms): 9 s on 4 vCPUs (AMD EPYC).", "Our DFT code, r²SCAN+rVV10 single point, 3 runs (12 atoms): from 21 s (72 k-points, light settings) to 24 s (24 k-points, spin-polarised) on 4 vCPUs (AMD EPYC), summing to 69 s.", "Our DFT code, r²SCAN+rVV10 single point (12 atoms, 72 k-points, spin-polarised, light settings): 13 s on 16 vCPUs (AMD EPYC).", "Our DFT code, r²SCAN+rVV10 relaxation, 3 runs (12 atoms): from 12 s (45 k-points, 5 steps) to 46 s (90 k-points, 10 steps) on 16 vCPUs (AMD EPYC), summing to 80 s.", "Our DFT code, r²SCAN+rVV10 single point with band energies, 2 runs (12 atoms, 108 k-points): 18 s (bands at 15 k-points) and 29 s (bands at 116 k-points) on 16 vCPUs.", "Our DFT code, r²SCAN+rVV10 single point with density of states (12 atoms, 54 k-points, 432-point k-mesh for the density of states): 27 s on 16 vCPUs (AMD EPYC).", "Our DFT code, r²SCAN+rVV10+SOC single point with density of states (12 atoms, 54 k-points, 432-point k-mesh for the density of states): 5.0 min on 16 vCPUs (AMD EPYC).", "Our DFT code, r²SCAN+rVV10+SOC single point with band energies, 2 runs (12 atoms, 54 k-points): 41 s (bands at 13 k-points) and 4.0 min (with a search for the band edges over many further k-points) on 16 vCPUs.", "Together these used 3.4 vCPU-hours."]}}